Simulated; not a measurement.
{"formula": "Tl2HgSn3Cl8", "space_group": "R3m", "property": "relaxed structure and formation energy", "method": {"name": "r²SCAN+rVV10", "program": "our DFT code"}, "notes": ["A learned potential took the relaxation's first steps, and DFT finished it. No distortion of lower symmetry was looked for, except any that an order of spins or orbitals brings, so the crystal may be unstable against one.", "The values with spin–orbit coupling rest on a further run, with no atom moved. All the others leave it out. In our tests on six compounds, our DFT code and VASP differed by 0.01 eV per atom on average in the coupling's effect on the formation energy.", "The hull is built from a list of measured and predicted phases of these elements, in the same method. Most of those were relaxed by a learned potential and then loosely by DFT, which in a few left the potential's cell as it was.", "Without spin–orbit coupling, which lowers free atoms of Tl, Pb, Bi and Po, the cohesive energy is too high.", "A label such as Tl1 counts that element's sites, in the structure's order.", "Our list of phases has no other structure of this formula, so none was compared.", "Without spin–orbit coupling, the gap in r²SCAN+rVV10 of a halide of Tl or Pb is typically about 10% too narrow.", "With spin–orbit coupling a gap in r²SCAN+rVV10 is usually too narrow, so it needn't be nearer the real one than the gap without."], "structure": {"cell": {"a": 7.991, "c": 26.32}, "sites": [["Tl", "3a", 0, 0, 0], ["Tl", "3a", 0, 0, 0.3467], ["Hg", "3a", 0, 0, 0.6366], ["Sn", "9b", 0.1693, 0.8307, 0.8214], ["Cl", "3a", 0, 0, 0.2261], ["Cl", "3a", 0, 0, 0.7644], ["Cl", "9b", 0.1612, 0.8388, 0.0784], ["Cl", "9b", 0.1767, 0.8233, 0.5434]], "relaxed_in": "r²SCAN+rVV10", "before_relaxation": {"source": "a calculated one from the Alexandria database", "space_group": "R3m", "cell": {"a": 8.529, "c": 25.417}, "sites": [["Tl", "3a", 0, 0, 0], ["Tl", "3a", 0, 0, 0.3565], ["Hg", "3a", 0, 0, 0.6312], ["Sn", "9b", 0.164, 0.836, 0.8227], ["Cl", "3a", 0, 0, 0.2207], ["Cl", "3a", 0, 0, 0.7638], ["Cl", "9b", 0.156, 0.844, 0.0831], ["Cl", "9b", 0.1847, 0.8153, 0.5471]]}}, "values": {"formation_energy_eV_per_atom": -0.996, "energy_above_hull_meV_per_atom": 154, "cohesive_energy_eV_per_atom": 2.88, "band_gap_eV": 2.79, "gap_is_direct": true, "least_direct_gap_eV": 2.79, "density_g_per_cm3": 4.27, "volume_Å3_per_atom": 34.66, "magnetic_order": "none", "formation_energy_with_spin_orbit_eV_per_atom": -0.958, "band_gap_with_spin_orbit_eV": 2.56, "least_direct_gap_with_spin_orbit_eV": 2.56, "dimensions_of_bonding": 3, "is_polar": true, "nearest_neighbours_Å": {"Sn–Cl": 2.69, "Tl–Cl": 2.93, "Hg–Cl": 3.36}, "neighbours": {"Tl1": "3 Cl at 3.04 Å [TlCl₃ trigonal pyramid]", "Tl2": "4 Cl (3 at 2.93 and 1 at 3.17 Å) [TlCl₄, with angles of 89 and 126°]", "Hg": "4 Cl (1 at 3.36 and 3 at 3.46 Å) [HgCl₄, with angles of 75 and 135°]", "Sn": "6 Cl at 2.69 to 3.02 Å [SnCl₆ octahedron, uneven bonds, angles 80 to 97°]", "Cl1": "3 Sn at 2.95 Å and 1 Tl at 3.17 Å", "Cl2": "3 Sn at 2.78 Å and 1 Hg at 3.36 Å", "Cl3": "2 Tl at 2.93 and 3.04 Å and 2 Sn at 3.02 Å", "Cl4": "2 Sn at 2.69 Å (98° apart) and 1 Hg at 3.46 Å"}, "shortest_distances_of_other_pairs_Å": {"Sn–Sn": 3.93}, "lowest_mixture_of_other_formulas": [{"formula": "TlSn2Cl5", "space_group": "I4/mcm", "share_of_atoms": 0.8, "formation_energy_eV_per_atom": -1.239, "structure_is_by_analogy": true}, {"formula": "Tl3SnCl5", "space_group": "P4_1", "share_of_atoms": 0.129, "formation_energy_eV_per_atom": -1.229, "structure_is_by_analogy": true}, {"formula": "Hg", "share_of_atoms": 0.071}], "energy_above_that_mixture_meV_per_atom": 154}, "notes_on_the_results": {"notes": ["Through its 3 Cl, Tl1 shares edges with 3 Sn, and corners with 3 Tl (Tl–Cl–Tl 102°). Through its 4 Cl, Tl2 shares corners with 3 Tl (Tl–Cl–Tl 102°) and 9 Sn. Through its 4 Cl, Hg shares corners with 9 Sn. Through its 6 Cl, Sn shares edges with 1 Tl and 4 Sn, and corners with 3 Tl and 3 Hg.", "The formation energy is relative to hcp Tl, solid Hg, grey Sn and Cl₂ molecules.", "No moments survive from a start with parallel spins.", "The band gap is direct, at a point near k = (0.06, 0.06, 0). Here k is in the reciprocal axes of the conventional cell."], "on_the_method": {"known_error": "On compounds with a large volume per atom in our tests, it missed measured formation enthalpies by 0.06 eV per atom and volumes by 1.7% on average. Its competing phases and elements may have used any of our builds. Put on one zero, their energies agreed within 0.13 meV per atom in nine of ten, but about one magnetic run in fifty ended in another state."}}, "run_times": {"relaxation_and_ground_state": ["The learned potential PET-MAD, first guess at the structure, which DFT may not use (14 atoms): 16 s on 4 vCPUs (Intel Xeon).", "Our DFT code, r²SCAN+rVV10 single point, 2 runs (14 atoms): 17 s (16 k-points) and 24 s (25 k-points, spin-polarised) on 4 vCPUs (Intel Xeon).", "Our DFT code, r²SCAN+rVV10 relaxation, 2 runs (14 atoms): 13 s (108 k-points, 2 steps) and 31 s (25 k-points, 10 steps) on 16 vCPUs (Intel Xeon).", "Our DFT code, r²SCAN+rVV10 single point with band energies, 2 runs (14 atoms, 25 k-points): 9 s (bands at 19 k-points) and 10 s (bands at 20 k-points) on 16 vCPUs (Intel Xeon).", "Our DFT code, r²SCAN+rVV10 single point with band energies (14 atoms, 25 k-points, bands at 14 k-points): 22 s on 4 vCPUs (Intel Xeon).", "Our DFT code, r²SCAN+rVV10+SOC single point with band energies, 2 runs (14 atoms, 16 k-points): 17 s (with a search for the band edges over many further k-points) and 33 s (bands at 10 k-points) on 16 vCPUs (Intel Xeon).", "Together these used 35 vCPU-minutes."]}}